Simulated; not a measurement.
{"formula": "La3Cu2AgIn3", "space_group": "P-62m", "property": "orbital make-up of the electronic states", "method": {"name": "r²SCAN, with Löwdin's projections of the states", "program": "our DFT code", "known_error": "In our tests on 61 crystals, our DFT code and VASP agreed within 0.05 eV on a centre and 1 point on a share nine times in ten, but another choice of orbitals often changes a share by 10 to 60% of itself, and typically moves a centre by 0.1 eV, or by 0.3 for an early metal's d and 0.7 for a metal's p."}, "notes": ["Our DFT code projects the states on free atoms' orbitals, made orthogonal by Löwdin's method, and our own script averages over energy, so counts and shares are approximate.", "A shell's centre is the mean energy of the middle 80% of its filled states, over all its element's atoms, and its marks are the means around their 10% and 90% points. Its count includes its share of the bonds, so a formally empty shell has one too.", "Energies are from the Fermi level, and states are counted down to −12 eV, or −17 for La 5d, In 5s and In 5p. A shell may have gaps between its marks, so its centre is a mean and needn't be a level. Weight in a distant band can pull a mark far out, and the centre too.", "Densities of states are of both spins, and are converged to about 5%, except beside narrow peaks and in dips. Those at the Fermi level are averaged over about 0.1 eV, so beside a steep edge they take in its tail.", "The rest of the states lies in shells that aren't named, such as most elements' outer s, or in no orbital, as between the atoms. Most metals' empty p shells aren't projected on, so their neighbours' counts and shares take in part of that weight.", "The d shell of La is wide enough to take in part of the neighbours' states, so its weight in the filled states and at the Fermi level can be too high.", "The f shell of La is empty in the free atom, so its count is mixed in from other states, and its weight in the filled states and at the Fermi level depends much on the projection.", "These states are calculated without spin–orbit coupling, which would split In 5p."], "values": {"filled_shells": {"La 5d": {"electrons_per_atom": 2.2, "centre_eV": -1.96, "lower_mark_eV": -5.2, "upper_mark_eV": -0.3}, "La 4f": {"electrons_per_atom": 0.2, "centre_eV": -1.38, "lower_mark_eV": -3.8, "upper_mark_eV": -0.2}, "Cu 3d": {"electrons_per_atom": 9.7, "centre_eV": -3.17, "lower_mark_eV": -3.4, "upper_mark_eV": -2.8}, "Ag 4d": {"electrons_per_atom": 9.7, "centre_eV": -5.32, "lower_mark_eV": -6.1, "upper_mark_eV": -4.6}, "In 5s": {"electrons_per_atom": 1.2, "centre_eV": -5.57, "lower_mark_eV": -7.5, "upper_mark_eV": -2.2}, "In 5p": {"electrons_per_atom": 2.3, "centre_eV": -2.03, "lower_mark_eV": -5.2, "upper_mark_eV": -0.4}}, "states_at_the_fermi_level_per_eV_per_atom": 0.62, "mean_states_per_eV_per_atom_in_ranges_from_the_fermi_level": {"−1.5 to 0 eV": 0.64, "−0.3 to 0 eV": 0.54, "0 to 0.3 eV": 0.65, "0 to 1.5 eV": 0.63}, "shares_at_the_fermi_level_percent": {"La 5d": 55, "In 5p": 23, "La 4f": 4, "Cu 3d": 3, "In 5s": 1, "Ag 4d": 1, "the rest": 13}, "states_at_the_fermi_level_per_eV_per_atom_of_its_element": {"La 5d": 1.02, "La 4f": 0.071, "Cu 3d": 0.084, "Ag 4d": 0.041, "In 5s": 0.02, "In 5p": 0.43}}, "structure": {"cell": {"a": 7.614, "c": 4.361}, "sites": [["La", "3f", 0.4226, 0, 0], ["Cu", "2d", "1/3", "2/3", 0.5], ["Ag", "1a", 0, 0, 0], ["In", "3g", 0.7501, 0, 0.5]], "relaxed_in": "r²SCAN", "starting_structure": "a calculated one from the Open Quantum Materials Database"}, "ground_state": {"method": "r²SCAN", "program": "our DFT code", "energy_above_hull_meV_per_atom": 22, "magnetic_order": "none"}, "notes_on_the_results": {"notes": ["Within 1.5 eV of the Fermi level the density of states, per eV and atom and averaged over about 0.1 eV, is highest (1.22) at the upper end of that range. Within 1.5 eV of the Fermi level it is lowest (0.39) at +0.60 eV."]}, "run_times": {"this_property": ["Our DFT code, r²SCAN single point with density of states (9 atoms, 288 k-points, 1,500-point k-mesh for the density of states): 47 s on 16 vCPUs (Intel Xeon)."]}}